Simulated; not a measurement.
{"step": "AlH3(N(CH3)3)* → AlH2(N(CH3)3)* + H*", "covered_by": "Ni*, 21 in the cell, or 22.4 a nm²", "face": "NiAl(110)", "about": "Part of a network of reactions for the thermal atomic layer deposition of NiAl on itself. The slab was cut from the crystal at rev-vdW-DF2's lattice (a = 2.881 Å), and is 6.2 Å thick, with its lowest 50% of atoms held and Al and Ni outermost. In rev-vdW-DF2 it had the lowest surface energy of 8 endings of 5 low-index faces that aren't polar, each in its smallest cell, at chemical potentials midway between those of the film's equilibria with its two neighbouring solids. In rev-vdW-DF2's tests of this slab with Cl, CO and an adatom, a finer k-mesh than the energies' moved an energy of adsorption by up to 0.02 eV (1.2%), a wider cell (where the site was the same) by 0.01 eV (1.1%), and more held layers by 0.04 eV (2.9%), where the percentages are of those energies' mean size.", "method": "Plane-wave PAW DFT in our DFT code. rev-vdW-DF2 made the structures and vibrations, from starts that learned potentials proposed, and r²SCAN+rVV10, optB88-vdW and RPBE are single points on those structures. optB88-vdW is close kin to rev-vdW-DF2, so their agreement shows little. RPBE has no dispersion, so it binds large fragments too weakly, to the slab and to each other. A star marks what is adsorbed. Energies are electronic, with no zero-point energy unless they say so. PET-MAD ran with D3 dispersion. The slab is Al32Ni32, with its lowest 32 atoms held, in a cell of 0.94 nm² by 27.5 Å, with a dipole correction. Its k-mesh is 2×2 shifted for structures and 3×3 for energies, which are extrapolated from a Gaussian smearing of 0.2 eV. Each energy had a search for lower electronic states. rev-vdW-DF2's also tested for a magnet, and the other methods have spin only where it found one. But r²SCAN+rVV10, which favours magnets, was tried with spin on this layer in any case. In a bond or a structure the slab's atoms are marked (s) and the layer's (l), and z is from the slab's highest atom under the layer alone. Atoms count as bonded within 1.22 times the sum of their covalent radii plus 0.1 Å, and hollows of different stacking aren't told apart. Wavenumbers are with the slab held still, so by the reduced mass the stretch of a bond to one of its atoms is too low, by up to about half where that atom is much the lighter. The layer is held still too, so the stretch of a heavy atom's bond to one of its light atoms can be several times too low. The layer serves as the surface. Its atoms stay near their places in the lowest arrangement found in which all touch the slab, and none of the slab's moves by over about 1.8 Å. Each energy is taken against that layer alone. Whatever the equation names is added to the whole layer. Whether such a layer would form, or last at a process's temperature, isn't tested here. Each reactant and product is at its lowest found, in a cell of its own with the whole layer.", "the_layer_alone_in_rev-vdW-DF2": {"copies_by_their_bonds": {"Ni to 1 Al and 1 Ni": 8, "Ni to 2 Al and 1 Ni": 6, "Ni to 1 Al": 4, "Ni to 2 Al and 2 Ni": 2, "Ni to 1 Ni": 1}, "contacts_of_bonding_length_between_copies": {"Ni–Ni": 63}}, "search": "The learned potential PET-MAD began 18 scans and 40 guesses with the bonds half made, and refined the lowest. DFT tried 2 of its lowest paths, and a lower one may exist. Moves between sites are taken to be faster than the step.", "known_errors": ["Against 15 barriers of small molecules on Ru, Rh, Ir and NiAl, derived from measurements (three are those of functionals that match molecular beams, one of them RPBE), the mean absolute error was 0.41 eV (46% of the mean size) in rev-vdW-DF2, 0.50 (55%) in r²SCAN+rVV10, 0.35 (39%) in optB88-vdW and 0.16 (18%) in RPBE. On average rev-vdW-DF2 put the 7 from the gas 0.56 eV (77%) too low, the 5 splittings on the surface 0.29 eV (31%) too low and the 3 recombinations 0.28 eV (22%) too high. In rev-vdW-DF2, 29 differences between them of over 0.2 eV (0.87 on average) were 58% off, and 86% had the right sign. So rev-vdW-DF2 missed our pass mark (0.2 eV and 25%, with differences under 50% off and 85% right in sign). RPBE met it. Trends between faces are barely tested. No measured case had a halogen, a precursor or a large ligand, or was on Mo or a silicide.", "In all 26 whole reactions that were checked against tabulated enthalpies (of metal halides, carbonyls and RuO₄), all four methods put the way from the gaseous precursor to the film too far uphill, by a mean 1.6 to 1.9 eV a molecule (47% to 57% of the mean size). Their spread doesn't show this error, and how it's shared among the steps is unknown.", "That check is of clean faces. Among spectators only two values were checked, water's binding among O on Ru and CO's barrier to burning among O on Rh (with 0.44 of a layer, against the measured 0.5), and the mean absolute error was 0.18 eV (20% of the mean size) in rev-vdW-DF2, 0.33 (37%) in r²SCAN+rVV10, 0.18 (21%) in optB88-vdW and 0.27 (30%) in RPBE. These are too few for a pass.", "A lower arrangement may exist. A fragment that is no step's reactant has seldom had such a start.", "Of 161 random states and tops on covered faces, a search twice as long from another seed found one lower by over 0.1 eV for 29 (18%), by 1.12 eV at most, and only a higher one for 25. It found one for 1 of the 2 that had none.", "In 14 random cases with no spin in the narrower cells, VASP's r²SCAN+rVV10 gave the saddles' heights over their two ends within 0.008 eV of this program's on average (1.0% of their mean size), and 0.04 eV at worst."], "outcome": "The top is a saddle that was converged on DFT's forces, with a negative curvature along its mode. DFT relaxations from its two sides gave the structures before and after it. Those could stop at 0.05 eV/Å, so either may be a shelf and no true minimum. The Al–H distance is already 2.06 Å in the minimum before this saddle, as such a bond is stretched in the reactant too.", "top_above_the_reactants_eV": {"covered": {"rev-vdW-DF2": 0.01, "r²SCAN+rVV10": 0.03, "optB88-vdW": 0.01, "RPBE": -0.01, "range": "0.04 eV, of values near zero (0.02 eV without RPBE)"}, "clean": {"rev-vdW-DF2": 0.1, "r²SCAN+rVV10": 0.09, "optB88-vdW": 0.12, "RPBE": 0.1}}, "top_above_the_free_molecule_eV": {"covered": {"rev-vdW-DF2": -3.09, "r²SCAN+rVV10": -3.4, "optB88-vdW": -2.96, "RPBE": -1.99, "range": "1.41 eV, 49% of their mean size (0.44 eV without RPBE)", "signs": "agree"}, "clean": {"rev-vdW-DF2": -1.85, "r²SCAN+rVV10": -2.26, "optB88-vdW": -1.71, "RPBE": -0.95}}, "rise_of_the_top_from_the_clean_face_eV": {"rev-vdW-DF2": -1.24, "r²SCAN+rVV10": -1.14, "optB88-vdW": -1.25, "RPBE": -1.04, "range": "0.21 eV, 18% of their mean size (0.11 eV without RPBE)", "signs": "agree"}, "rates": {"about": "By transition-state theory, at kT/h over the highest in free energy of the top and the two sides, with no tunnelling, diffusion or count of equivalent paths. Where two fragments meet, a constant is per site, and is to be multiplied by both coverages. The adsorbate's atoms vibrate harmonically on a rigid slab, with imaginary modes and those under 50 cm⁻¹ raised to that, which understates the entropy of what is loosely bound. They leave out the layer's own vibrations and the entropy of its arrangements. The products apart have no energy here, so no rise to them is counted.", "°C": [200, 300, 400], "forward": {"rev-vdW-DF2_zero_point_change_to_the_top_eV": -0.02, "rev-vdW-DF2_prefactor_over_the_top_at_300_°C_per_s": "9.8e+12", "log10_rate_constant_per_s": {"rev-vdW-DF2": [13.0, 13.1, 13.1], "r²SCAN+rVV10": [12.8, 12.9, 12.9], "optB88-vdW": [13.0, 13.1, 13.1], "RPBE": [13.0, 13.1, 13.1], "range": [0.2, 0.2, 0.2], "range_without_RPBE": [0.2, 0.2, 0.2]}}, "from_the_gas": {"about": "Of an ideal gas that is trapped at every collision, and then either leaves or takes this step, on 15 sites a nm².", "collisions_per_site_and_s_at_10_Pa": [8600.0, 7800.0, 7200.0], "log10_chance_per_collision": {"rev-vdW-DF2": [0.0, 0.0, 0.0], "r²SCAN+rVV10": [0.0, 0.0, 0.0], "optB88-vdW": [0.0, 0.0, 0.0], "RPBE": [0.0, 0.0, 0.0], "range": [0.0, 0.0, 0.0], "range_without_RPBE": [0.0, 0.0, 0.0]}}}, "in_rev-vdW-DF2": {"apart": {"AlH3(N(CH3)3)*": "Al to 4 Ni; H to 3 Ni; H to 1 Ni (×2)", "H*": "H to 3 Ni"}, "along_the_path": {"before": {"eV_against_the_top_on_the_structures_mesh": -0.01, "parting_Al1–H16_Å": 2.06, "bonded": "Al to 4 Ni; H to 1 Ni (×2); H to 3 Ni"}, "top": {"eV_against_the_top_on_the_structures_mesh": 0.0, "parting_Al1–H16_Å": 2.1, "bonded": "Al to 5 Ni; H to 1 Ni (×2); H to 2 Ni"}, "after": {"eV_against_the_top_on_the_structures_mesh": -0.39, "parting_Al1–H16_Å": 3.15, "bonded": "Al to 5 Ni; H to 1 Ni (×2); H to 3 Ni"}}, "at_the_top": {"bonds_to_the_slab_Å": {"Al1–Ni(l)": [2.28, 2.33, 2.39, 2.74, 2.93], "H15–Ni(l)": [1.59], "H16–Ni(l)": [1.61, 1.63], "H17–Ni(l)": [1.59]}, "own_bonds_Å": {"Al1–N6": 2.04, "C2–N6": 1.49, "N6–C7": 1.49, "N6–C11": 1.49, "Al1–H15": 1.77, "Al1–H17": 1.81}, "bader_charge_e": 0.81, "bader_charges_e": {"Al1": 2.13, "C2": 0.27, "N6": -1.14, "C7": 0.28, "C11": 0.27}, "work_function_eV": {"the_layer_alone": 5.3, "with_it": 3.28}, "wavenumbers_cm-1": "250i 39 50 59 123 160 204 242 250 293 307 321 361 397 411 418 451 515 800 946 971 977 1034 1060 1082 1085 1128 1217 1221 1224 1292 1389 1392 1420 1423 1430 1432 1445 1449 1459 1461 1492 2917 2922 2934 2994 2998 3013 3033 3035 3042", "moment_of_the_cell_μB": {"the_layer_alone": 1.3, "with_it": 0}, "structure_Å": "Al1 0.00 0.00 3.71; C2 1.50 1.73 5.52; H3 2.25 0.93 5.49; H4 1.68 2.41 4.67; H5 1.57 2.29 6.47; N6 0.14 1.14 5.40; C7 -0.11 0.23 6.55; H8 -0.02 0.79 7.49; H9 -1.12 -0.20 6.47; H10 0.63 -0.58 6.54; C11 -0.87 2.23 5.41; H12 -0.81 2.78 6.36; H13 -1.88 1.81 5.28; H14 -0.67 2.92 4.57; H15 1.30 -1.14 4.10; H16 -1.41 1.30 2.86; H17 -1.58 -0.80 4.07; Ni(l) 1.84 -0.82 2.64; Ni(l) -0.21 -1.57 1.47; Ni(l) -0.12 0.66 1.41; Ni(l) 1.87 1.54 2.06; Ni(l) -2.10 -0.17 2.70; Ni(l) -2.09 1.98 1.57"}}, "doubts": ["Some of these results are doubtful; see the notes after them."], "notes_on_the_results": {"doubts": ["AlH3(N(CH3)3)* has a moment in r²SCAN+rVV10 that differs from rev-vdW-DF2's by over 2 μB, so that energy may include the slab's own magnetism.", "In rev-vdW-DF2 1 of 3 starts of AlH3(N(CH3)3)* didn't stay as they were. The lowest of those became Al(N(CH3)3)* + 3 H*, 1.12 eV below the given state, which may be short-lived.", "On PET-MAD 71 of 112 starts of AlH3(N(CH3)3)* broke up, so it may split as it lands. Its state is only the lowest that stayed whole.", "H* has a moment in r²SCAN+rVV10 that differs from rev-vdW-DF2's by over 2 μB, so that energy may include the slab's own magnetism.", "The top has a moment in r²SCAN+rVV10 that differs from rev-vdW-DF2's by over 2 μB, so that energy may include the slab's own magnetism.", "The layer alone has a moment in r²SCAN+rVV10 and RPBE that differs from rev-vdW-DF2's by over 2 μB, so that energy may include the slab's own magnetism.", "The layer alone had the program's warning on its electronic state: unconfirmed state."]}, "run_times": ["a search for a fragment's layers with the learned potential PET-MAD (86 atoms): 1,406 s on 16 vCPUs (AMD EPYC).", "anneals by molecular dynamics, and relaxations with a learned potential, and not DFT (85 atoms): 86 s on one shared H100.", "relaxations with a learned potential, and not DFT (85 atoms): 1 s on one shared H100.", "rev-vdW-DF2 relaxation of a slab in our DFT code, 5 runs (85 atoms): 142 to 345 s each on 16 vCPUs (AMD EPYC, Intel Xeon).", "rev-vdW-DF2 single point on a slab in our DFT code, with a search for lower electronic states, 4 runs (85 to 102 atoms): 185 to 504 s each on 16 vCPUs (AMD EPYC).", "a search for a fragment's poses with the learned potential PET-MAD (102 atoms): 1,392 s on 16 vCPUs (AMD EPYC).", "a search for a step's saddles with the learned potential PET-MAD (102 atoms): 1,892 s on 16 vCPUs (AMD EPYC).", "rev-vdW-DF2 search for a saddle and its ends in our DFT code, with the learned potential PET-MAD choosing the steps, 4 runs (102 atoms): 152 to 1,003 s each on 16 vCPUs (AMD EPYC, Intel Xeon).", "r²SCAN+rVV10 single point on a slab in our DFT code, with a search for lower electronic states, 2 runs (85 to 102 atoms): 173 to 2,721 s each on 16 vCPUs (AMD EPYC, Intel Xeon).", "optB88-vdW single point on a slab in our DFT code, with a search for lower electronic states, 2 runs (85 to 102 atoms): 55 to 2,156 s each on 16 vCPUs (AMD EPYC, Intel Xeon).", "RPBE single point on a slab in our DFT code, with a search for lower electronic states, 2 runs (85 to 102 atoms): 62 to 1,412 s each on 16 vCPUs (AMD EPYC, Intel Xeon).", "r²SCAN+rVV10 single point on a slab in our DFT code, with a search for lower electronic states (102 atoms): 1,205 s on 32 vCPUs (Intel Xeon).", "rev-vdW-DF2 force constants of an adsorbate by finite differences in our DFT code, 3 runs (102 atoms): 490 to 563 s each on 16 vCPUs (AMD EPYC)."]}